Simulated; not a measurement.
{"formula": "Ti2WGa2", "space_group": "P4/mbm", "property": "relaxed structure and formation energy", "method": {"name": "r²SCAN", "program": "dft", "known_error": "On alloys and other crystals with few anions or none in our tests, it missed measured formation enthalpies by 0.05 eV per atom and volumes by 1.5% on average. Its competing phases and elements may have used any of our builds. Put on one zero, their energies agreed within 0.13 meV per atom in nine of ten, but about one magnetic run in fifty ended in another state."}, "notes": ["A learned potential took the relaxation's first steps, and DFT finished it. No distortion of lower symmetry was looked for, except any that an order of spins or orbitals brings, so the crystal may be unstable against one.", "The values with spin–orbit coupling rest on a further run, with no atom moved. All the others leave it out.", "The hull is built from a list of measured and predicted phases of these elements, in the same method. Most of those were relaxed by a learned potential and then loosely by DFT, which in a few left the potential's cell as it was.", "In our tests the cohesive energies of 22 transition metals missed by 0.4 eV per atom on average, and a compound carries its elements' errors in proportion.", "The states at the Fermi level are averaged over about 0.1 eV.", "The formation energy is relative to ω-Ti (lower in r²SCAN than its usual form), bcc W and α-Ga.", "Our list of phases has no other structure of this formula, so none was compared."], "values": {"formation_energy_eV_per_atom": -0.346, "energy_above_hull_meV_per_atom": 77, "cohesive_energy_eV_per_atom": 4.95, "band_gap_eV": 0.0, "states_at_fermi_level_per_eV_per_atom": 0.56, "unenhanced_sommerfeld_coefficient_mJ_per_K2_per_mol_of_atoms": 1.33, "density_g_per_cm3": 8.95, "volume_Å3_per_atom": 15.55, "magnetic_order": "none", "formation_energy_with_spin_orbit_eV_per_atom": -0.339, "band_gap_with_spin_orbit_eV": 0.0, "states_at_fermi_level_with_spin_orbit_per_eV_per_atom": 0.57, "dimensions_of_bonding": 3, "is_polar": false, "nearest_neighbours_Å": {"Ga–Ga": 2.43, "Ti–Ga": 2.53, "W–Ga": 2.66}, "neighbours": {"Ti": "6 Ga (2 at 2.53 and 4 at 2.69 Å), 4 W at 3.02 Å and 3 Ti (1 at 3.39 and 2 at 3.40 Å)", "W": "4 Ga at 2.66 Å, 8 Ti at 3.02 Å and 2 W at 3.40 Å", "Ga": "1 Ga at 2.43 Å, 6 Ti (2 at 2.53 and 4 at 2.69 Å) and 2 W at 2.66 Å"}, "lowest_mixture_of_other_formulas": [{"formula": "TiGa", "space_group": "P4/mmm", "share_of_atoms": 0.72, "formation_energy_eV_per_atom": -0.527, "structure_is_from": "the Materials Project"}, {"formula": "TiW15", "space_group": "Pm-3m", "share_of_atoms": 0.213, "formation_energy_eV_per_atom": -0.043, "structure_is_from": "our own calculations"}, {"formula": "Ti2Ga3", "space_group": "P4/m", "share_of_atoms": 0.067, "formation_energy_eV_per_atom": -0.507, "structure_is_from": "the Materials Project"}], "energy_above_that_mixture_meV_per_atom": 77}, "structure": {"cell": {"a": 6.764, "c": 3.398}, "sites": [["Ti", "4g", 0.1771, 0.6771, 0], ["W", "2b", 0, 0, 0.5], ["Ga", "4h", 0.3729, 0.8729, 0.5]], "relaxed_in": "r²SCAN", "before_relaxation": {"source": "a calculated one from the Alexandria database", "space_group": "P4/mbm", "cell": {"a": 6.809, "c": 3.411}, "sites": [["Ti", "4g", 0.1768, 0.6768, 0], ["W", "2b", 0, 0, 0.5], ["Ga", "4h", 0.3725, 0.8725, 0.5]]}}, "notes_on_the_results": {"notes": ["No lower state came from starting with parallel or opposed spins."]}, "run_times": {"relaxation_and_ground_state": ["The learned potential PET-MAD, first guess at the structure, which DFT may not use (10 atoms): 10 s on 4 vCPUs (AMD EPYC).", "r²SCAN single point, 9 runs: from 9 s (10 atoms, 216 k-points, light settings) to 28 s (20 atoms, 108 k-points, spin-polarised, light settings) on 4 vCPUs, summing to 2.8 min.", "r²SCAN single point, 2 runs (20 atoms, 108 k-points, spin-polarised, light settings): 12 to 19 s each on 16 vCPUs.", "r²SCAN relaxation (10 atoms, 252 k-points, 5 steps): 23 s on 4 vCPUs (Intel Xeon).", "r²SCAN single point with band energies (10 atoms, 256 k-points, bands at 158 k-points): 14 s on 16 vCPUs (Intel Xeon).", "r²SCAN single point with density of states (10 atoms, 108 k-points, 864-point k-mesh for the density of states): 23 s on 4 vCPUs (Intel Xeon).", "r²SCAN+SOC single point with density of states (10 atoms, 108 k-points, 864-point k-mesh for the density of states): 13 s on 16 vCPUs (AMD EPYC).", "Together these used 31 vCPU-minutes."]}}